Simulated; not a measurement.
{"series": "Br in place of an atom near conductors' faces", "what_changes": "the face and the site", "about": "These values are gathered from the members' own records, and the series may have further members that aren't given here. A pair of members is compared in the methods that have both. The methods disagree on it if two put it in opposite orders, each by more than any stated margin, and it's otherwise too close to tell if one is within that margin. Signs are counted likewise. A percentage is null where the mean size is within the margin. Agreement between methods doesn't show that they're right.", "quantities": [{"quantity": "the formation energy at the inner site, in eV", "methods_and_checks": ["Plane-wave PAW DFT in VASP 6.6.1, with its usual datasets at 450 eV. rev-vdW-DF2 made the structures, from the proposals of the learned potential PET-MAD. RPBE, BEEF-vdW and r²SCAN+rVV10 are single points on those, with all lengths scaled to each one's own lattice. The face is an ideal one, in a small cell with no other defect, and energies are electronic unless they say otherwise. The outer site is that element's outermost, and the inner one the deepest that was calculated on the same sublattice, each with its depth under the face's outermost atoms. B, C, N, O, P, S, the halogens, Ga, As, In and Sb are counted from their hydrides less H2, H from H2, Mn from its free atom, and the rest from their solids. Our check against measurements, mostly quoted ones, had only lone atoms in pure metals, with no halogen and only two on a lattice site. It added the interstitials' zero-point energies. For the deepest H's energy against the enthalpy of solution in the bulk, in 14 cases (H), rev-vdW-DF2 was off by a mean 0.11 eV (24% of their mean size), and by 21% in the changes between them, which met our mark. The first figure is 42% in RPBE, 52% in BEEF-vdW and 23% in r²SCAN+rVV10. For the face's state against the deepest, beside the enthalpy of segregation, in 15 cases (C, S, Si and H), rev-vdW-DF2 was off by a mean 0.29 eV (23% of their mean size), and by 56% in the changes between them, which missed our mark. The first figure is 25% in RPBE, 25% in BEEF-vdW and 30% in r²SCAN+rVV10. Those on a lattice site were off by 0.70 eV (50%) and 0.75 eV (79%), against measurements that we had marked beforehand as weak."], "members": [{"member": "Al at 0.0 and 4.1 Å in CoAl(110)", "note": "At 0.0 Å the guest lies 1.8 Å off the site, beside or over the vacancy, rather than in it.", "rev-vdW-DF2": 5.32, "RPBE": 5.93, "BEEF-vdW": 5.75, "r²SCAN+rVV10": 6.35}, {"member": "Al at 0.0 and 4.2 Å in NiAl(110)", "note": "At 0.0 Å the guest lies 2.3 Å off the site, beside or over the vacancy, rather than in it. The state at 0.0 Å isn't the lowest that was found. A structure with the guest over 2.4 Å from the site lies 0.20 eV lower, in rev-vdW-DF2 on the structures' mesh, and such structures weren't sought for themselves.", "rev-vdW-DF2": 4.16, "RPBE": 4.77, "BEEF-vdW": 4.53, "r²SCAN+rVV10": 4.95}, {"member": "Al at 0.0 and 4.2 Å in RuAl(110)", "note": "At 0.0 Å the guest lies 1.4 Å off the site, beside or over the vacancy, rather than in it.", "rev-vdW-DF2": 4.27, "RPBE": 5.02, "BEEF-vdW": 4.72, "r²SCAN+rVV10": 4.72}, {"member": "Al at 0.0 and 4.3 Å in RhAl(110)", "note": "At 0.0 Å the guest lies 1.7 Å off the site, beside or over the vacancy, rather than in it.", "rev-vdW-DF2": 5.84, "RPBE": 6.4, "BEEF-vdW": 6.08, "r²SCAN+rVV10": 6.75}, {"member": "Al at 0.0 and 4.4 Å in IrAl(110)", "note": "At 0.0 Å the guest lies 1.7 Å off the site, beside or over the vacancy, rather than in it.", "rev-vdW-DF2": 6.9, "RPBE": 7.56, "BEEF-vdW": 7.28, "r²SCAN+rVV10": 8.01}, {"member": "Al at 0.0 and 4.7 Å in Al(111)", "note": "The state at 2.4 Å has a whole plane of the film shifted sideways by 0.4 Å, so its energy may depend on the slab's size.", "rev-vdW-DF2": 1.67, "RPBE": 2.47, "BEEF-vdW": 2.27, "r²SCAN+rVV10": 2.54}, {"member": "Al at 0.0 and 4.7 Å in θ-CuAl₂(001)", "note": "The state at 2.3 Å isn't the lowest that was found. A structure with one of the film's atoms moved by over 1.5 Å lies 3.51 eV lower, in rev-vdW-DF2 on the structures' mesh, and such structures weren't sought for themselves.", "rev-vdW-DF2": 1.8, "RPBE": 2.45, "BEEF-vdW": 2.12, "r²SCAN+rVV10": 2.43}, {"member": "Al at 0.0 and 4.9 Å in Al₃Sc(111)", "note": "At 0.0 Å the guest lies 1.0 Å off the site, beside or over the vacancy, rather than in it. The state at 0.0 Å isn't the lowest that was found. A structure with the guest over 2.4 Å from the site lies 0.22 eV lower, in rev-vdW-DF2 on the structures' mesh, and such structures weren't sought for themselves. The state at 2.5 Å isn't the lowest that was found. A structure with the guest over 2.4 Å from the site lies 1.28 eV lower, in rev-vdW-DF2 on the structures' mesh, and such structures weren't sought for themselves.", "rev-vdW-DF2": 1.53, "RPBE": 2.2, "BEEF-vdW": 1.98, "r²SCAN+rVV10": 1.96}, {"member": "Al at 0.0 and 5.3 Å in Al₃Ta(110)", "note": "At 0.0 Å the guest lies 2.0 Å off the site, beside or over the vacancy, rather than in it. The state at 1.1 Å isn't the lowest that was found. A structure with the guest over 2.4 Å from the site lies 0.85 eV lower, in rev-vdW-DF2 on the structures' mesh, and such structures weren't sought for themselves.", "rev-vdW-DF2": 3.54, "RPBE": 4.29, "BEEF-vdW": 4.07, "r²SCAN+rVV10": 4.27}, {"member": "Al at 0.0 and 5.4 Å in Al₃Ti(110)", "note": "At 0.0 Å the guest lies 2.0 Å off the site, beside or over the vacancy, rather than in it.", "rev-vdW-DF2": 1.8, "RPBE": 2.61, "BEEF-vdW": 2.31, "r²SCAN+rVV10": 2.27}, {"member": "Al at 0.0 and 5.5 Å in γ-TiAl(110)", "rev-vdW-DF2": 2.35, "RPBE": 3.11, "BEEF-vdW": 2.82, "r²SCAN+rVV10": 2.8}, {"member": "Al at 0.0 and 5.7 Å in NiAl(100)", "note": "The clean slab may be a magnet, as its test with spin gave no usable energy. The state at 2.9 Å may be a magnet, as its test with spin gave no usable energy.", "rev-vdW-DF2": 4.29, "RPBE": 4.91, "BEEF-vdW": 4.66, "r²SCAN+rVV10": 5.1}, {"member": "Al at 0.0 and 5.8 Å in RuAl(100)", "note": "The state at 0.0 Å isn't the lowest that was found. A structure with the guest over 2.4 Å from the site lies 1.24 eV lower, in rev-vdW-DF2 on the structures' mesh, and such structures weren't sought for themselves.", "rev-vdW-DF2": 4.32, "RPBE": 5.06, "BEEF-vdW": 4.76, "r²SCAN+rVV10": 4.76}, {"member": "Co at 0.0 and 3.8 Å in CoSi₂(110)", "note": "At 0.0 Å the guest lies 2.2 Å off the site, beside or over the vacancy, rather than in it. The state at 1.9 Å isn't the lowest that was found. A structure with the guest over 2.4 Å from the site lies 3.40 eV lower, in rev-vdW-DF2 on the structures' mesh, and such structures weren't sought for themselves.", "rev-vdW-DF2": 4.04, "RPBE": 4.57, "BEEF-vdW": 4.39, "r²SCAN+rVV10": 4.3}, {"member": "Co at 0.0 and 4.0 Å in Co(0001)", "note": "At 0.0 Å the guest lies 1.7 Å off the site, beside or over the vacancy, rather than in it.", "rev-vdW-DF2": 3.09, "RPBE": 3.65, "BEEF-vdW": 3.35, "r²SCAN+rVV10": 3.42}, {"member": "Co at 0.2 and 4.1 Å in CoAl(110)", "note": "At 0.2 Å the guest lies 2.3 Å off the site, beside or over the vacancy, rather than in it. The state at 2.1 Å isn't the lowest that was found. A structure with one of the film's atoms moved by over 1.5 Å lies 2.31 eV lower, in rev-vdW-DF2 on the structures' mesh, and such structures weren't sought for themselves.", "rev-vdW-DF2": 5.45, "RPBE": 5.96, "BEEF-vdW": 5.85, "r²SCAN+rVV10": 6.27}, {"member": "Co at 0.7 and 3.8 Å in CoSi₂(111)", "rev-vdW-DF2": 3.91, "RPBE": 4.41, "BEEF-vdW": 4.29, "r²SCAN+rVV10": 4.1}, {"member": "Cu at 0.0 and 3.7 Å in Cu(110)", "rev-vdW-DF2": 2.17, "RPBE": 2.64, "BEEF-vdW": 2.25, "r²SCAN+rVV10": 2.58}, {"member": "Cu at 0.0 and 4.1 Å in Cu(111)", "note": "At 0.0 Å the guest lies 2.3 Å off the site, beside or over the vacancy, rather than in it.", "rev-vdW-DF2": 2.2, "RPBE": 2.68, "BEEF-vdW": 2.29, "r²SCAN+rVV10": 2.6}, {"member": "Cu at 0.0 and 5.4 Å in Cu(100)", "note": "The state at 1.8 Å isn't the lowest that was found. A structure with the guest over 2.4 Å from the site lies 2.86 eV lower, in rev-vdW-DF2 on the structures' mesh, and such structures weren't sought for themselves.", "rev-vdW-DF2": 2.07, "RPBE": 2.56, "BEEF-vdW": 2.16, "r²SCAN+rVV10": 2.47}, {"member": "Ir at 0.0 and 3.8 Å in Ir(100)", "note": "The state at 1.8 Å isn't the lowest that was found. A structure with the guest over 2.4 Å from the site lies 3.89 eV lower, in rev-vdW-DF2 on the structures' mesh, and such structures weren't sought for themselves.", "rev-vdW-DF2": 4.68, "RPBE": 5.34, "BEEF-vdW": 4.91, "r²SCAN+rVV10": 5.24}, {"member": "Ir at 0.0 and 4.4 Å in Ir(111)", "rev-vdW-DF2": 4.66, "RPBE": 5.33, "BEEF-vdW": 4.92, "r²SCAN+rVV10": 5.23}, {"member": "Ir at 0.0 and 4.6 Å in Ir(211)", "note": "At 0.0 Å the guest lies 2.3 Å off the site, beside or over the vacancy, rather than in it.", "rev-vdW-DF2": 4.73, "RPBE": 5.38, "BEEF-vdW": 4.97, "r²SCAN+rVV10": 5.27}, {"member": "Ir at 0.3 and 4.4 Å in IrAl(110)", "rev-vdW-DF2": 5.81, "RPBE": 6.46, "BEEF-vdW": 6.26, "r²SCAN+rVV10": 6.78}, {"member": "Ir at 0.6 and 3.5 Å in IrSi(011)", "note": "At 0.6 Å the guest lies 2.2 Å off the site, beside or over the vacancy, rather than in it. The state at 0.6 Å isn't the lowest that was found. A structure with the guest over 2.4 Å from the site lies 0.31 eV lower, in rev-vdW-DF2 on the structures' mesh, and such structures weren't sought for themselves. The state at 3.5 Å has a whole plane of the film shifted sideways by 0.3 Å, so its energy may depend on the slab's size. The state at 3.5 Å isn't the lowest that was found. A structure with one of the film's atoms moved by over 1.5 Å lies 0.25 eV lower, in rev-vdW-DF2 on the structures' mesh, and such structures weren't sought for themselves.", "rev-vdW-DF2": 3.79, "RPBE": 4.53, "BEEF-vdW": 4.37, "r²SCAN+rVV10": 4.45}, {"member": "Mo at 0.0 and 4.0 Å in Mo(321)", "note": "At 0.0 Å the guest lies 2.0 Å off the site, beside or over the vacancy, rather than in it.", "rev-vdW-DF2": 3.47, "RPBE": 4.24, "BEEF-vdW": 3.89, "r²SCAN+rVV10": 4.01}, {"member": "Mo at 0.0 and 4.4 Å in Mo(110)", "note": "At 0.0 Å the guest lies 2.0 Å off the site, beside or over the vacancy, rather than in it.", "rev-vdW-DF2": 3.32, "RPBE": 4.09, "BEEF-vdW": 3.75, "r²SCAN+rVV10": 3.87}, {"member": "Mo at 0.0 and 4.6 Å in Mo(100)", "rev-vdW-DF2": 3.85, "RPBE": 4.61, "BEEF-vdW": 4.27, "r²SCAN+rVV10": 4.43}, {"member": "Mo at 0.0 and 5.2 Å in Mo(111)", "note": "At 0.0 Å the guest lies 1.8 Å off the site, beside or over the vacancy, rather than in it. The state at 0.0 Å isn't the lowest that was found. A structure with the guest over 2.4 Å from the site lies 0.57 eV lower, in rev-vdW-DF2 on the structures' mesh, and such structures weren't sought for themselves.", "rev-vdW-DF2": 3.73, "RPBE": 4.5, "BEEF-vdW": 4.17, "r²SCAN+rVV10": 4.29}, {"member": "Mo at 0.1 and 4.6 Å in tetragonal MoSi₂(110)", "note": "At 4.6 Å the guest lies 0.9 Å off the site, beside or over the vacancy, rather than in it. The state at 2.3 Å has one of the film's atoms 1.4 Å off its site, so its energy includes that rearrangement. The state at 2.3 Å isn't the lowest that was found. A structure with one of the film's atoms moved by over 1.5 Å lies 1.21 eV lower, in rev-vdW-DF2 on the structures' mesh, and such structures weren't sought for themselves.", "rev-vdW-DF2": 6.97, "RPBE": 7.83, "BEEF-vdW": 7.74, "r²SCAN+rVV10": 8.18}, {"member": "Mo at 0.6 and 4.1 Å in Mo₃Si(110)", "note": "At 0.6 Å the guest lies 2.0 Å off the site, beside or over the vacancy, rather than in it. The state at 0.6 Å isn't the lowest that was found. A structure with the guest over 2.4 Å from the site lies 0.55 eV lower, in rev-vdW-DF2 on the structures' mesh, and such structures weren't sought for themselves. The state at 1.5 Å isn't the lowest that was found. A structure with the guest over 2.4 Å from the site lies 0.66 eV lower, in rev-vdW-DF2 on the structures' mesh, and such structures weren't sought for themselves. The state at 2.4 Å isn't the lowest that was found. A structure with one of the film's atoms moved by over 1.5 Å lies 1.83 eV lower, in rev-vdW-DF2 on the structures' mesh, and such structures weren't sought for themselves.", "rev-vdW-DF2": 4.49, "RPBE": 5.21, "BEEF-vdW": 4.95, "r²SCAN+rVV10": 5.1}, {"member": "Mo at 1.1 and 5.0 Å in tetragonal MoSi₂(112)", "note": "The state at 3.1 Å isn't the lowest that was found. A structure with one of the film's atoms moved by over 1.5 Å lies 2.45 eV lower, in rev-vdW-DF2 on the structures' mesh, and such structures weren't sought for themselves. The state at 5.0 Å isn't the lowest that was found. A structure with one of the film's atoms moved by over 1.5 Å lies 0.70 eV lower, in rev-vdW-DF2 on the structures' mesh, and such structures weren't sought for themselves.", "rev-vdW-DF2": 6.98, "RPBE": 7.78, "BEEF-vdW": 7.65, "r²SCAN+rVV10": 8.07}, {"member": "Mo at 1.2 and 4.6 Å in hexagonal MoSi₂(10-11)", "note": "At 1.2 Å the guest lies 2.3 Å off the site, beside or over the vacancy, rather than in it. At 4.6 Å the guest lies 1.0 Å off the site, beside or over the vacancy, rather than in it. The state at 1.2 Å isn't the lowest that was found. A structure with the guest over 2.4 Å from the site lies 0.26 eV lower, in rev-vdW-DF2 on the structures' mesh, and such structures weren't sought for themselves. The state at 1.7 Å has one of the film's atoms 1.5 Å off its site, so its energy includes that rearrangement. The state at 1.7 Å isn't the lowest that was found. A structure with one of the film's atoms moved by over 1.5 Å lies 0.46 eV lower, in rev-vdW-DF2 on the structures' mesh, and such structures weren't sought for themselves. The state at 4.6 Å has one of the film's atoms 1.4 Å off its site, so its energy includes that rearrangement.", "rev-vdW-DF2": 5.83, "RPBE": 6.59, "BEEF-vdW": 6.49, "r²SCAN+rVV10": 6.51}, {"member": "N at 0.0 and 4.3 Å in TiN(100)", "note": "At 0.0 Å the guest lies 1.7 Å off the site, beside or over the vacancy, rather than in it. The state at 2.1 Å may be a magnet, as its test with spin gave no usable energy.", "rev-vdW-DF2": 6.47, "RPBE": 6.35, "BEEF-vdW": 6.36, "r²SCAN+rVV10": 6.76}, {"member": "N at 0.0 and 4.8 Å in ε-TaN(10-11)", "note": "At 0.0 Å the guest lies 1.8 Å off the site, beside or over the vacancy, rather than in it. The state at 0.8 Å isn't the lowest that was found. A structure with the guest over 2.4 Å from the site lies 0.21 eV lower, in rev-vdW-DF2 on the structures' mesh, and such structures weren't sought for themselves. The state at 2.4 Å isn't the lowest that was found. A structure with the guest over 2.4 Å from the site lies 7.33 eV lower, in rev-vdW-DF2 on the structures' mesh, and such structures weren't sought for themselves.", "rev-vdW-DF2": 7.56, "RPBE": 7.55, "BEEF-vdW": 7.64, "r²SCAN+rVV10": 7.88}, {"member": "Nb at 0.0 and 4.6 Å in Nb(110)", "note": "At 0.0 Å the guest lies 2.0 Å off the site, beside or over the vacancy, rather than in it. The state at 0.0 Å isn't the lowest that was found. A structure with the guest over 2.4 Å from the site lies 0.04 eV lower, in rev-vdW-DF2 on the structures' mesh, and such structures weren't sought for themselves.", "rev-vdW-DF2": 1.42, "RPBE": 2.2, "BEEF-vdW": 1.86, "r²SCAN+rVV10": 1.57}, {"member": "Nb at 0.7 and 4.1 Å in NbSi₂(10-12)", "note": "At 0.7 Å the guest lies 1.9 Å off the site, beside or over the vacancy, rather than in it. At 4.1 Å the guest lies 1.1 Å off the site, beside or over the vacancy, rather than in it. The state at 0.7 Å has one of the film's atoms 1.3 Å off its site, so its energy includes that rearrangement. The state at 3.3 Å has one of the film's atoms 1.4 Å off its site, so its energy includes that rearrangement. The state at 3.3 Å isn't the lowest that was found. A structure with one of the film's atoms moved by over 1.5 Å lies 2.05 eV lower, in rev-vdW-DF2 on the structures' mesh, and such structures weren't sought for themselves. The state at 4.1 Å has one of the film's atoms 1.3 Å off its site, so its energy includes that rearrangement.", "rev-vdW-DF2": 5.49, "RPBE": 6.27, "BEEF-vdW": 6.14, "r²SCAN+rVV10": 6.21}, {"member": "Ni at 0.0 and 4.0 Å in Ni(111)", "note": "At 0.0 Å the guest lies 1.9 Å off the site, beside or over the vacancy, rather than in it.", "rev-vdW-DF2": 2.66, "RPBE": 3.26, "BEEF-vdW": 2.91, "r²SCAN+rVV10": 3.12}, {"member": "Ni at 0.0 and 4.4 Å in δ-Ni₂Si(100)", "note": "The clean slab may be a magnet, as its test with spin gave no usable energy. The state at 4.4 Å isn't the lowest that was found. A structure with one of the film's atoms moved by over 1.5 Å lies 1.12 eV lower, in rev-vdW-DF2 on the structures' mesh, and such structures weren't sought for themselves.", "rev-vdW-DF2": 5.14, "RPBE": 5.73, "BEEF-vdW": 5.54, "r²SCAN+rVV10": 5.98}, {"member": "Ni at 0.0 and 5.2 Å in Ni(100)", "note": "The state at 1.7 Å isn't the lowest that was found. A structure with the guest over 2.4 Å from the site lies 3.18 eV lower, in rev-vdW-DF2 on the structures' mesh, and such structures weren't sought for themselves.", "rev-vdW-DF2": 2.56, "RPBE": 3.17, "BEEF-vdW": 2.81, "r²SCAN+rVV10": 3.12}, {"member": "Ni at 0.1 and 5.0 Å in NiSi(010)", "note": "The state at 3.3 Å isn't the lowest that was found. A structure with one of the film's atoms moved by over 1.5 Å lies 0.86 eV lower, in rev-vdW-DF2 on the structures' mesh, and such structures weren't sought for themselves. The state at 5.0 Å isn't the lowest that was found. A structure with one of the film's atoms moved by over 1.5 Å lies 0.25 eV lower, in rev-vdW-DF2 on the structures' mesh, and such structures weren't sought for themselves.", "rev-vdW-DF2": 5.43, "RPBE": 5.95, "BEEF-vdW": 5.7, "r²SCAN+rVV10": 6.01}, {"member": "Ni at 0.2 and 4.2 Å in NiAl(110)", "note": "At 0.2 Å the guest lies 2.2 Å off the site, beside or over the vacancy, rather than in it. The state at 2.1 Å isn't the lowest that was found. A structure with one of the film's atoms moved by over 1.5 Å lies 1.76 eV lower, in rev-vdW-DF2 on the structures' mesh, and such structures weren't sought for themselves.", "rev-vdW-DF2": 4.73, "RPBE": 5.27, "BEEF-vdW": 5.11, "r²SCAN+rVV10": 5.47}, {"member": "Ni at 0.3 and 4.0 Å in NiSi(111)", "note": "The state at 4.0 Å isn't the lowest that was found. A structure with one of the film's atoms moved by over 1.5 Å lies 1.88 eV lower, in rev-vdW-DF2 on the structures' mesh, and such structures weren't sought for themselves.", "rev-vdW-DF2": 5.16, "RPBE": 5.68, "BEEF-vdW": 5.43, "r²SCAN+rVV10": 5.75}, {"member": "Ni at 0.7 and 3.8 Å in NiSi₂(111)", "note": "At 3.8 Å the guest lies 1.2 Å off the site, beside or over the vacancy, rather than in it.", "rev-vdW-DF2": 5.85, "RPBE": 6.43, "BEEF-vdW": 6.11, "r²SCAN+rVV10": 7.07}, {"member": "Ni at 1.4 and 4.3 Å in NiAl(100)", "note": "The clean slab may be a magnet, as its test with spin gave no usable energy. The state at 4.3 Å may be a magnet, as its test with spin gave no usable energy.", "rev-vdW-DF2": 4.6, "RPBE": 5.15, "BEEF-vdW": 4.98, "r²SCAN+rVV10": 5.35}, {"member": "Pd at 0.0 and 3.9 Å in Pd(100)", "note": "The state at 1.9 Å isn't the lowest that was found. A structure with the guest over 2.4 Å from the site lies 1.80 eV lower, in rev-vdW-DF2 on the structures' mesh, and such structures weren't sought for themselves.", "rev-vdW-DF2": 1.32, "RPBE": 1.89, "BEEF-vdW": 1.39, "r²SCAN+rVV10": 1.51}, {"member": "Pd at 0.0 and 4.5 Å in Pd(111)", "note": "At 0.0 Å the guest lies 1.3 Å off the site, beside or over the vacancy, rather than in it.", "rev-vdW-DF2": 1.41, "RPBE": 1.97, "BEEF-vdW": 1.46, "r²SCAN+rVV10": 1.6}, {"member": "Pt at 0.0 and 4.6 Å in Pt(111)", "rev-vdW-DF2": 2.84, "RPBE": 3.47, "BEEF-vdW": 3.0, "r²SCAN+rVV10": 3.26}, {"member": "Pt at 1.0 and 4.0 Å in PtSi(011)", "note": "The state at 4.0 Å isn't the lowest that was found. A structure with one of the film's atoms moved by over 1.5 Å lies 1.10 eV lower, in rev-vdW-DF2 on the structures' mesh, and such structures weren't sought for themselves.", "rev-vdW-DF2": 5.09, "RPBE": 5.65, "BEEF-vdW": 5.3, "r²SCAN+rVV10": 5.78}, {"member": "Rh at 0.0 and 3.7 Å in Rh(100)", "note": "The state at 1.8 Å isn't the lowest that was found. A structure with the guest over 2.4 Å from the site lies 2.80 eV lower, in rev-vdW-DF2 on the structures' mesh, and such structures weren't sought for themselves.", "rev-vdW-DF2": 3.01, "RPBE": 3.56, "BEEF-vdW": 3.12, "r²SCAN+rVV10": 3.32}, {"member": "Rh at 0.0 and 4.3 Å in Rh(111)", "note": "At 0.0 Å the guest lies 2.0 Å off the site, beside or over the vacancy, rather than in it. The state at 0.0 Å isn't the lowest that was found. A structure with the guest over 2.4 Å from the site lies 0.03 eV lower, in rev-vdW-DF2 on the structures' mesh, and such structures weren't sought for themselves.", "rev-vdW-DF2": 3.1, "RPBE": 3.67, "BEEF-vdW": 3.22, "r²SCAN+rVV10": 3.44}, {"member": "Rh at 0.0 and 4.5 Å in Rh(211)", "note": "At 0.0 Å the guest lies 2.2 Å off the site, beside or over the vacancy, rather than in it.", "rev-vdW-DF2": 3.17, "RPBE": 3.74, "BEEF-vdW": 3.28, "r²SCAN+rVV10": 3.51}, {"member": "Rh at 0.0 and 5.2 Å in Rh(110)", "rev-vdW-DF2": 3.0, "RPBE": 3.55, "BEEF-vdW": 3.08, "r²SCAN+rVV10": 3.27}, {"member": "Rh at 0.2 and 4.3 Å in RhAl(110)", "note": "The state at 2.3 Å isn't the lowest that was found. A structure with the guest over 2.4 Å from the site lies 4.13 eV lower, in rev-vdW-DF2 on the structures' mesh, and such structures weren't sought for themselves.", "rev-vdW-DF2": 5.81, "RPBE": 6.4, "BEEF-vdW": 6.16, "r²SCAN+rVV10": 6.66}, {"member": "Rh at 0.5 and 3.3 Å in MnP-type RhSi(011)", "note": "At 0.5 Å the guest lies 2.2 Å off the site, beside or over the vacancy, rather than in it. The state at 0.5 Å isn't the lowest that was found. A structure with the guest over 2.4 Å from the site lies 0.26 eV lower, in rev-vdW-DF2 on the structures' mesh, and such structures weren't sought for themselves. The state at 3.3 Å has a whole plane of the film shifted sideways by 0.3 Å, so its energy may depend on the slab's size. The state at 3.3 Å isn't the lowest that was found. A structure with one of the film's atoms moved by over 1.5 Å lies 0.32 eV lower, in rev-vdW-DF2 on the structures' mesh, and such structures weren't sought for themselves.", "rev-vdW-DF2": 4.59, "RPBE": 5.25, "BEEF-vdW": 5.01, "r²SCAN+rVV10": 5.23}, {"member": "Ru at 0.0 and 3.9 Å in Ru(10-15)", "note": "At 0.0 Å the guest lies 2.2 Å off the site, beside or over the vacancy, rather than in it. The state at 2.3 Å isn't the lowest that was found. A structure with the guest over 2.4 Å from the site lies 3.73 eV lower, in rev-vdW-DF2 on the structures' mesh, and such structures weren't sought for themselves.", "rev-vdW-DF2": 4.07, "RPBE": 4.67, "BEEF-vdW": 4.28, "r²SCAN+rVV10": 4.48}, {"member": "Ru at 0.0 and 4.2 Å in Ru(0001)", "note": "At 0.0 Å the guest lies 2.1 Å off the site, beside or over the vacancy, rather than in it.", "rev-vdW-DF2": 4.13, "RPBE": 4.74, "BEEF-vdW": 4.32, "r²SCAN+rVV10": 4.54}, {"member": "Ru at 0.0 and 4.2 Å in RuAl(110)", "rev-vdW-DF2": 3.36, "RPBE": 4.04, "BEEF-vdW": 3.79, "r²SCAN+rVV10": 3.83}, {"member": "Ru at 0.0 and 4.4 Å in Ru(10-11)", "note": "At 0.0 Å the guest lies 2.0 Å off the site, beside or over the vacancy, rather than in it. The state at 2.3 Å isn't the lowest that was found. A structure with the guest over 2.4 Å from the site lies 3.45 eV lower, in rev-vdW-DF2 on the structures' mesh, and such structures weren't sought for themselves.", "rev-vdW-DF2": 4.13, "RPBE": 4.74, "BEEF-vdW": 4.33, "r²SCAN+rVV10": 4.54}, {"member": "Ru at 0.0 and 4.6 Å in Ru(10-10)", "note": "At 0.0 Å the guest lies 2.0 Å off the site, beside or over the vacancy, rather than in it. The state at 0.0 Å isn't the lowest that was found. A structure with the guest over 2.4 Å from the site lies 0.10 eV lower, in rev-vdW-DF2 on the structures' mesh, and such structures weren't sought for themselves.", "rev-vdW-DF2": 4.25, "RPBE": 4.84, "BEEF-vdW": 4.44, "r²SCAN+rVV10": 4.67}, {"member": "Ru at 0.2 and 4.2 Å in CsCl-type RuSi(110)", "rev-vdW-DF2": 6.49, "RPBE": 7.23, "BEEF-vdW": 7.05, "r²SCAN+rVV10": 7.73}, {"member": "Ru at 1.3 and 4.3 Å in RuAl(100)", "note": "The state at 1.3 Å isn't the lowest that was found. A structure with the guest over 2.4 Å from the site lies 4.53 eV lower, in rev-vdW-DF2 on the structures' mesh, and such structures weren't sought for themselves.", "rev-vdW-DF2": 3.42, "RPBE": 4.11, "BEEF-vdW": 3.85, "r²SCAN+rVV10": 3.91}, {"member": "Sc at 0.0 and 4.8 Å in ScSi(010)", "note": "At 4.8 Å the guest lies 0.9 Å off the site, beside or over the vacancy, rather than in it. The state at 2.6 Å may be a magnet, as its test with spin gave no usable energy. The state at 4.8 Å may be a magnet, as its test with spin gave no usable energy. The state at 4.8 Å isn't the lowest that was found. A structure with one of the film's atoms moved by over 1.5 Å lies 0.99 eV lower, in rev-vdW-DF2 on the structures' mesh, and such structures weren't sought for themselves.", "rev-vdW-DF2": 3.53, "RPBE": 4.05, "BEEF-vdW": 3.85, "r²SCAN+rVV10": 3.89}, {"member": "Sc at 0.2 and 4.9 Å in Al₃Sc(111)", "note": "At 0.2 Å the guest lies 2.4 Å off the site, beside or over the vacancy, rather than in it. At 4.9 Å the guest lies 0.9 Å off the site, beside or over the vacancy, rather than in it.", "rev-vdW-DF2": 4.33, "RPBE": 4.89, "BEEF-vdW": 4.83, "r²SCAN+rVV10": 5.09}, {"member": "Si at 0.0 and 3.2 Å in Mo₃Si(110)", "note": "At 0.0 Å the guest lies 1.6 Å off the site, beside or over the vacancy, rather than in it.", "rev-vdW-DF2": 5.03, "RPBE": 5.79, "BEEF-vdW": 5.48, "r²SCAN+rVV10": 5.67}, {"member": "Si at 0.0 and 3.8 Å in CoSi₂(110)", "note": "At 0.0 Å the guest lies 1.3 Å off the site, beside or over the vacancy, rather than in it. The state at 1.9 Å isn't the lowest that was found. A structure with the guest over 2.4 Å from the site lies 2.21 eV lower, in rev-vdW-DF2 on the structures' mesh, and such structures weren't sought for themselves.", "rev-vdW-DF2": 3.12, "RPBE": 3.75, "BEEF-vdW": 3.46, "r²SCAN+rVV10": 3.7}, {"member": "Si at 0.0 and 4.1 Å in NbSi₂(10-12)", "note": "At 0.0 Å the guest lies 1.8 Å off the site, beside or over the vacancy, rather than in it.", "rev-vdW-DF2": 2.67, "RPBE": 3.49, "BEEF-vdW": 3.18, "r²SCAN+rVV10": 3.0}, {"member": "Si at 0.0 and 4.2 Å in CsCl-type RuSi(110)", "note": "At 0.0 Å the guest lies 2.0 Å off the site, beside or over the vacancy, rather than in it.", "rev-vdW-DF2": 4.72, "RPBE": 5.5, "BEEF-vdW": 5.2, "r²SCAN+rVV10": 5.55}, {"member": "Si at 0.0 and 4.2 Å in MnP-type RhSi(011)", "note": "The state at 1.4 Å isn't the lowest that was found. A structure with the guest over 2.4 Å from the site lies 1.35 eV lower, in rev-vdW-DF2 on the structures' mesh, and such structures weren't sought for themselves. The state at 4.2 Å has a whole plane of the film shifted sideways by 0.3 Å, so its energy may depend on the slab's size.", "rev-vdW-DF2": 3.13, "RPBE": 3.8, "BEEF-vdW": 3.43, "r²SCAN+rVV10": 3.44}, {"member": "Si at 0.0 and 4.2 Å in TaSi₂(10-12)", "note": "At 0.0 Å the guest lies 1.7 Å off the site, beside or over the vacancy, rather than in it.", "rev-vdW-DF2": 3.23, "RPBE": 4.04, "BEEF-vdW": 3.77, "r²SCAN+rVV10": 3.65}, {"member": "Si at 0.0 and 4.4 Å in C54-TiSi₂(111)", "note": "At 0.0 Å the guest lies 1.1 Å off the site, beside or over the vacancy, rather than in it.", "rev-vdW-DF2": 2.03, "RPBE": 2.83, "BEEF-vdW": 2.56, "r²SCAN+rVV10": 2.35}, {"member": "Si at 0.0 and 4.4 Å in CoSi(100)", "note": "At 0.0 Å the guest lies 1.5 Å off the site, beside or over the vacancy, rather than in it. The clean slab may be a magnet, as its test with spin gave no usable energy.", "rev-vdW-DF2": 5.03, "RPBE": 5.71, "BEEF-vdW": 5.45, "r²SCAN+rVV10": 5.87}, {"member": "Si at 0.0 and 4.4 Å in tetragonal MoSi₂(112)", "note": "At 0.0 Å the guest lies 1.6 Å off the site, beside or over the vacancy, rather than in it. The state at 0.0 Å isn't the lowest that was found. A structure with the guest over 2.4 Å from the site lies 0.07 eV lower, in rev-vdW-DF2 on the structures' mesh, and such structures weren't sought for themselves.", "rev-vdW-DF2": 3.49, "RPBE": 4.31, "BEEF-vdW": 4.02, "r²SCAN+rVV10": 4.05}, {"member": "Si at 0.0 and 4.4 Å in tetragonal WSi₂(112)", "note": "At 0.0 Å the guest lies 1.6 Å off the site, beside or over the vacancy, rather than in it. The state at 2.5 Å isn't the lowest that was found. A structure with one of the film's atoms moved by over 1.5 Å lies 0.05 eV lower, in rev-vdW-DF2 on the structures' mesh, and such structures weren't sought for themselves.", "rev-vdW-DF2": 3.86, "RPBE": 4.68, "BEEF-vdW": 4.42, "r²SCAN+rVV10": 4.44}, {"member": "Si at 0.0 and 4.5 Å in IrSi(011)", "note": "At 0.0 Å the guest lies 1.9 Å off the site, beside or over the vacancy, rather than in it. The state at 1.5 Å isn't the lowest that was found. A structure with the guest over 2.4 Å from the site lies 1.43 eV lower, in rev-vdW-DF2 on the structures' mesh, and such structures weren't sought for themselves. The state at 2.7 Å has a whole plane of the film shifted sideways by 0.3 Å, so its energy may depend on the slab's size. The state at 4.5 Å has a whole plane of the film shifted sideways by 0.4 Å, so its energy may depend on the slab's size.", "rev-vdW-DF2": 3.76, "RPBE": 4.44, "BEEF-vdW": 4.12, "r²SCAN+rVV10": 4.17}, {"member": "Si at 0.0 and 4.5 Å in hexagonal MoSi₂(10-11)", "note": "At 0.0 Å the guest lies 2.2 Å off the site, beside or over the vacancy, rather than in it. The state at 2.7 Å isn't the lowest that was found. A structure with one of the film's atoms moved by over 1.5 Å lies 0.96 eV lower, in rev-vdW-DF2 on the structures' mesh, and such structures weren't sought for themselves.", "rev-vdW-DF2": 4.05, "RPBE": 4.86, "BEEF-vdW": 4.6, "r²SCAN+rVV10": 4.56}, {"member": "Si at 0.0 and 4.5 Å in tetragonal MoSi₂(110)", "note": "At 0.0 Å the guest lies 2.1 Å off the site, beside or over the vacancy, rather than in it.", "rev-vdW-DF2": 3.83, "RPBE": 4.67, "BEEF-vdW": 4.4, "r²SCAN+rVV10": 4.45}, {"member": "Si at 0.0 and 4.6 Å in C54-TiSi₂(131)", "note": "At 0.0 Å the guest lies 2.3 Å off the site, beside or over the vacancy, rather than in it. The state at 0.5 Å isn't the lowest that was found. A structure with the guest over 2.4 Å from the site lies 0.64 eV lower, in rev-vdW-DF2 on the structures' mesh, and such structures weren't sought for themselves.", "rev-vdW-DF2": 1.63, "RPBE": 2.4, "BEEF-vdW": 2.15, "r²SCAN+rVV10": 1.88}, {"member": "Si at 0.0 and 4.6 Å in NiSi₂(111)", "note": "At 0.0 Å the guest lies 1.2 Å off the site, beside or over the vacancy, rather than in it. The state at 0.0 Å isn't the lowest that was found. A structure with the guest over 2.4 Å from the site lies 0.22 eV lower, in rev-vdW-DF2 on the structures' mesh, and such structures weren't sought for themselves. The state at 1.4 Å isn't the lowest that was found. A structure with the guest over 2.4 Å from the site lies 2.77 eV lower, in rev-vdW-DF2 on the structures' mesh, and such structures weren't sought for themselves.", "rev-vdW-DF2": 3.1, "RPBE": 3.71, "BEEF-vdW": 3.41, "r²SCAN+rVV10": 3.93}, {"member": "Si at 0.0 and 4.9 Å in NiSi(111)", "note": "The state at 0.0 Å isn't the lowest that was found. A structure with the guest over 2.4 Å from the site lies 0.06 eV lower, in rev-vdW-DF2 on the structures' mesh, and such structures weren't sought for themselves.", "rev-vdW-DF2": 3.02, "RPBE": 3.63, "BEEF-vdW": 3.27, "r²SCAN+rVV10": 3.42}, {"member": "Si at 0.0 and 5.0 Å in NiSi(010)", "note": "At 0.0 Å the guest lies 1.8 Å off the site, beside or over the vacancy, rather than in it.", "rev-vdW-DF2": 3.1, "RPBE": 3.74, "BEEF-vdW": 3.4, "r²SCAN+rVV10": 3.5}, {"member": "Si at 0.0 and 5.0 Å in TiSi(210)", "note": "At 0.0 Å the guest lies 1.4 Å off the site, beside or over the vacancy, rather than in it.", "rev-vdW-DF2": 2.86, "RPBE": 3.62, "BEEF-vdW": 3.4, "r²SCAN+rVV10": 3.27}, {"member": "Si at 0.0 and 5.1 Å in PtSi(011)", "note": "At 0.0 Å the guest lies 2.1 Å off the site, beside or over the vacancy, rather than in it. The state at 0.0 Å isn't the lowest that was found. A structure with the guest over 2.4 Å from the site lies 0.57 eV lower, in rev-vdW-DF2 on the structures' mesh, and such structures weren't sought for themselves.", "rev-vdW-DF2": 3.14, "RPBE": 3.65, "BEEF-vdW": 3.19, "r²SCAN+rVV10": 3.46}, {"member": "Si at 0.0 and 5.4 Å in C49-TiSi₂(021)", "note": "At 0.0 Å the guest lies 1.8 Å off the site, beside or over the vacancy, rather than in it.", "rev-vdW-DF2": 2.74, "RPBE": 3.45, "BEEF-vdW": 3.21, "r²SCAN+rVV10": 3.08}, {"member": "Si at 0.0 and 5.6 Å in ZrSi₂(021)", "note": "At 0.0 Å the guest lies 1.9 Å off the site, beside or over the vacancy, rather than in it.", "rev-vdW-DF2": 2.24, "RPBE": 2.94, "BEEF-vdW": 2.64, "r²SCAN+rVV10": 2.47}, {"member": "Si at 0.0 and 6.1 Å in CoSi₂(111)", "note": "At 0.0 Å the guest lies 0.8 Å off the site, beside or over the vacancy, rather than in it. The state at 1.5 Å isn't the lowest that was found. A structure with the guest over 2.4 Å from the site lies 2.11 eV lower, in rev-vdW-DF2 on the structures' mesh, and such structures weren't sought for themselves.", "rev-vdW-DF2": 3.05, "RPBE": 3.71, "BEEF-vdW": 3.42, "r²SCAN+rVV10": 3.7}, {"member": "Si at 0.4 and 5.4 Å in ScSi(010)", "note": "At 0.4 Å the guest lies 1.8 Å off the site, beside or over the vacancy, rather than in it.", "rev-vdW-DF2": 1.29, "RPBE": 1.98, "BEEF-vdW": 1.66, "r²SCAN+rVV10": 1.47}, {"member": "Ta at 0.0 and 4.6 Å in Ta(110)", "note": "At 0.0 Å the guest lies 2.1 Å off the site, beside or over the vacancy, rather than in it.", "rev-vdW-DF2": 2.12, "RPBE": 2.87, "BEEF-vdW": 2.6, "r²SCAN+rVV10": 2.42}, {"member": "Ta at 0.6 and 3.7 Å in ε-TaN(10-11)", "note": "At 3.7 Å the guest lies 1.2 Å off the site, beside or over the vacancy, rather than in it. The state at 3.7 Å isn't the lowest that was found. A structure with one of the film's atoms moved by over 1.5 Å lies 3.47 eV lower, in rev-vdW-DF2 on the structures' mesh, and such structures weren't sought for themselves.", "rev-vdW-DF2": 9.05, "RPBE": 9.17, "BEEF-vdW": 8.92, "r²SCAN+rVV10": 9.57}, {"member": "Ta at 0.8 and 4.2 Å in TaSi₂(10-12)", "note": "At 4.2 Å the guest lies 1.1 Å off the site, beside or over the vacancy, rather than in it. The state at 4.2 Å has one of the film's atoms 1.4 Å off its site, so its energy includes that rearrangement.", "rev-vdW-DF2": 5.57, "RPBE": 6.34, "BEEF-vdW": 6.25, "r²SCAN+rVV10": 6.35}, {"member": "Ta at 1.3 and 4.0 Å in Al₃Ta(110)", "note": "At 4.0 Å the guest lies 0.9 Å off the site, beside or over the vacancy, rather than in it.", "rev-vdW-DF2": 3.05, "RPBE": 3.74, "BEEF-vdW": 3.6, "r²SCAN+rVV10": 3.89}, {"member": "Ti at 0.0 and 4.5 Å in Ti(0001)", "note": "At 0.0 Å the guest lies 2.3 Å off the site, beside or over the vacancy, rather than in it. The clean slab is 0.02 eV lower with spin in rev-vdW-DF2, with a moment of 5.1 μB. Every method's energy includes that gain, and the structure wasn't relaxed with it. The state at 0.0 Å isn't the lowest that was found. A structure with the guest over 2.4 Å from the site lies 0.18 eV lower, in rev-vdW-DF2 on the structures' mesh, and such structures weren't sought for themselves."}, {"member": "Ti at 0.0 and 4.6 Å in C54-TiSi₂(131)", "note": "At 0.0 Å the guest lies 2.1 Å off the site, beside or over the vacancy, rather than in it. At 4.6 Å the guest lies 1.0 Å off the site, beside or over the vacancy, rather than in it. The state at 0.0 Å isn't the lowest that was found. A structure with the guest over 2.4 Å from the site lies 0.71 eV lower, in rev-vdW-DF2 on the structures' mesh, and such structures weren't sought for themselves. The state at 2.8 Å has one of the film's atoms 1.2 Å off its site, so its energy includes that rearrangement. The state at 2.8 Å isn't the lowest that was found. A structure with one of the film's atoms moved by over 1.5 Å lies 2.87 eV lower, in rev-vdW-DF2 on the structures' mesh, and such structures weren't sought for themselves. The state at 4.6 Å has one of the film's atoms 1.3 Å off its site, so its energy includes that rearrangement. The state at 4.6 Å isn't the lowest that was found. A structure with one of the film's atoms moved by over 1.5 Å lies 0.34 eV lower, in rev-vdW-DF2 on the structures' mesh, and such structures weren't sought for themselves.", "rev-vdW-DF2": 5.28, "RPBE": 5.86, "BEEF-vdW": 5.81, "r²SCAN+rVV10": 5.8}, {"member": "Ti at 0.2 and 4.2 Å in TiN(100)", "note": "The state at 2.2 Å isn't the lowest that was found. A structure with one of the film's atoms moved by over 1.5 Å lies 2.32 eV lower, in rev-vdW-DF2 on the structures' mesh, and such structures weren't sought for themselves.", "rev-vdW-DF2": 9.84, "RPBE": 9.98, "BEEF-vdW": 9.73, "r²SCAN+rVV10": 10.08}, {"member": "Ti at 0.4 and 5.1 Å in TiSi(210)", "rev-vdW-DF2": 5.62, "RPBE": 6.25, "BEEF-vdW": 6.12, "r²SCAN+rVV10": 6.29}, {"member": "Ti at 1.0 and 4.5 Å in C49-TiSi₂(021)", "note": "At 4.5 Å the guest lies 1.4 Å off the site, beside or over the vacancy, rather than in it. The state at 4.5 Å isn't the lowest that was found. A structure with one of the film's atoms moved by over 1.5 Å lies 2.97 eV lower, in rev-vdW-DF2 on the structures' mesh, and such structures weren't sought for themselves.", "rev-vdW-DF2": 6.38, "RPBE": 6.99, "BEEF-vdW": 6.97, "r²SCAN+rVV10": 7.11}, {"member": "Ti at 1.0 and 4.7 Å in C54-TiSi₂(111)", "note": "At 4.7 Å the guest lies 0.9 Å off the site, beside or over the vacancy, rather than in it.", "rev-vdW-DF2": 5.81, "RPBE": 6.47, "BEEF-vdW": 6.39, "r²SCAN+rVV10": 6.48}, {"member": "Ti at 1.3 and 4.0 Å in Al₃Ti(110)", "note": "At 4.0 Å the guest lies 1.5 Å off the site, beside or over the vacancy, rather than in it. The state at 4.0 Å has one of the film's atoms 1.2 Å off its site, so its energy includes that rearrangement.", "rev-vdW-DF2": 2.85, "RPBE": 3.57, "BEEF-vdW": 3.42, "r²SCAN+rVV10": 3.6}, {"member": "Ti at 1.3 and 4.2 Å in γ-TiAl(110)", "rev-vdW-DF2": 2.18, "RPBE": 2.89, "BEEF-vdW": 2.68, "r²SCAN+rVV10": 2.65}, {"member": "W at 0.0 and 4.4 Å in W(110)", "note": "At 0.0 Å the guest lies 2.1 Å off the site, beside or over the vacancy, rather than in it.", "rev-vdW-DF2": 4.7, "RPBE": 5.5, "BEEF-vdW": 5.25, "r²SCAN+rVV10": 5.47}, {"member": "W at 0.0 and 4.6 Å in W(100)", "note": "The state at 4.6 Å may be a magnet, as its test with spin gave no usable energy.", "rev-vdW-DF2": 5.18, "RPBE": 5.96, "BEEF-vdW": 5.71, "r²SCAN+rVV10": 5.95}, {"member": "W at 1.2 and 5.1 Å in tetragonal WSi₂(112)", "note": "The state at 3.1 Å isn't the lowest that was found. A structure with one of the film's atoms moved by over 1.5 Å lies 2.33 eV lower, in rev-vdW-DF2 on the structures' mesh, and such structures weren't sought for themselves. The state at 5.1 Å isn't the lowest that was found. A structure with one of the film's atoms moved by over 1.5 Å lies 0.59 eV lower, in rev-vdW-DF2 on the structures' mesh, and such structures weren't sought for themselves.", "rev-vdW-DF2": 6.57, "RPBE": 7.34, "BEEF-vdW": 7.24, "r²SCAN+rVV10": 7.6}, {"member": "Zr at 1.1 and 4.6 Å in ZrSi₂(021)", "note": "At 4.6 Å the guest lies 1.1 Å off the site, beside or over the vacancy, rather than in it. The state at 4.3 Å isn't the lowest that was found. A structure with one of the film's atoms moved by over 1.5 Å lies 0.05 eV lower, in rev-vdW-DF2 on the structures' mesh, and such structures weren't sought for themselves. The state at 4.6 Å has one of the film's atoms 1.2 Å off its site, so its energy includes that rearrangement.", "rev-vdW-DF2": 5.19, "RPBE": 5.79, "BEEF-vdW": 5.65, "r²SCAN+rVV10": 5.77}]}, {"quantity": "the energy at the outer site over that at the inner, in eV", "methods_and_checks": ["Plane-wave PAW DFT in VASP 6.6.1, with its usual datasets at 450 eV. rev-vdW-DF2 made the structures, from the proposals of the learned potential PET-MAD. RPBE, BEEF-vdW and r²SCAN+rVV10 are single points on those, with all lengths scaled to each one's own lattice. The face is an ideal one, in a small cell with no other defect, and energies are electronic unless they say otherwise. The outer site is that element's outermost, and the inner one the deepest that was calculated on the same sublattice, each with its depth under the face's outermost atoms. B, C, N, O, P, S, the halogens, Ga, As, In and Sb are counted from their hydrides less H2, H from H2, Mn from its free atom, and the rest from their solids. Our check against measurements, mostly quoted ones, had only lone atoms in pure metals, with no halogen and only two on a lattice site. It added the interstitials' zero-point energies. For the deepest H's energy against the enthalpy of solution in the bulk, in 14 cases (H), rev-vdW-DF2 was off by a mean 0.11 eV (24% of their mean size), and by 21% in the changes between them, which met our mark. The first figure is 42% in RPBE, 52% in BEEF-vdW and 23% in r²SCAN+rVV10. For the face's state against the deepest, beside the enthalpy of segregation, in 15 cases (C, S, Si and H), rev-vdW-DF2 was off by a mean 0.29 eV (23% of their mean size), and by 56% in the changes between them, which missed our mark. The first figure is 25% in RPBE, 25% in BEEF-vdW and 30% in r²SCAN+rVV10. Those on a lattice site were off by 0.70 eV (50%) and 0.75 eV (79%), against measurements that we had marked beforehand as weak."], "members": [{"member": "Al at 0.0 and 4.1 Å in CoAl(110)", "note": "At 0.0 Å the guest lies 1.8 Å off the site, beside or over the vacancy, rather than in it.", "rev-vdW-DF2": -4.34, "RPBE": -4.59, "BEEF-vdW": -4.69, "r²SCAN+rVV10": -5.23}, {"member": "Al at 0.0 and 4.2 Å in NiAl(110)", "note": "At 0.0 Å the guest lies 2.3 Å off the site, beside or over the vacancy, rather than in it. The state at 0.0 Å isn't the lowest that was found. A structure with the guest over 2.4 Å from the site lies 0.20 eV lower, in rev-vdW-DF2 on the structures' mesh, and such structures weren't sought for themselves.", "rev-vdW-DF2": -3.37, "RPBE": -3.73, "BEEF-vdW": -3.78, "r²SCAN+rVV10": -3.98}, {"member": "Al at 0.0 and 4.2 Å in RuAl(110)", "note": "At 0.0 Å the guest lies 1.4 Å off the site, beside or over the vacancy, rather than in it.", "rev-vdW-DF2": -3.32, "RPBE": -3.54, "BEEF-vdW": -3.6, "r²SCAN+rVV10": -3.65}, {"member": "Al at 0.0 and 4.3 Å in RhAl(110)", "note": "At 0.0 Å the guest lies 1.7 Å off the site, beside or over the vacancy, rather than in it.", "rev-vdW-DF2": -4.79, "RPBE": -5.06, "BEEF-vdW": -5.1, "r²SCAN+rVV10": -5.68}, {"member": "Al at 0.0 and 4.4 Å in IrAl(110)", "note": "At 0.0 Å the guest lies 1.7 Å off the site, beside or over the vacancy, rather than in it.", "rev-vdW-DF2": -5.35, "RPBE": -5.64, "BEEF-vdW": -5.75, "r²SCAN+rVV10": -6.39}, {"member": "Al at 0.0 and 4.9 Å in Al₃Sc(111)", "note": "At 0.0 Å the guest lies 1.0 Å off the site, beside or over the vacancy, rather than in it. The state at 0.0 Å isn't the lowest that was found. A structure with the guest over 2.4 Å from the site lies 0.22 eV lower, in rev-vdW-DF2 on the structures' mesh, and such structures weren't sought for themselves. The state at 2.5 Å isn't the lowest that was found. A structure with the guest over 2.4 Å from the site lies 1.28 eV lower, in rev-vdW-DF2 on the structures' mesh, and such structures weren't sought for themselves.", "rev-vdW-DF2": -2.28, "RPBE": -2.44, "BEEF-vdW": -2.58, "r²SCAN+rVV10": -2.61}, {"member": "Al at 0.0 and 5.3 Å in Al₃Ta(110)", "note": "At 0.0 Å the guest lies 2.0 Å off the site, beside or over the vacancy, rather than in it. The state at 1.1 Å isn't the lowest that was found. A structure with the guest over 2.4 Å from the site lies 0.85 eV lower, in rev-vdW-DF2 on the structures' mesh, and such structures weren't sought for themselves.", "rev-vdW-DF2": -3.95, "RPBE": -4.27, "BEEF-vdW": -4.32, "r²SCAN+rVV10": -4.52}, {"member": "Al at 0.0 and 5.4 Å in Al₃Ti(110)", "note": "At 0.0 Å the guest lies 2.0 Å off the site, beside or over the vacancy, rather than in it.", "rev-vdW-DF2": -2.44, "RPBE": -2.83, "BEEF-vdW": -2.83, "r²SCAN+rVV10": -2.82}, {"member": "Al at 0.0 and 5.5 Å in γ-TiAl(110)", "rev-vdW-DF2": -2.8, "RPBE": -3.03, "BEEF-vdW": -3.08, "r²SCAN+rVV10": -3.13}, {"member": "Al at 0.0 and 5.8 Å in RuAl(100)", "note": "The state at 0.0 Å isn't the lowest that was found. A structure with the guest over 2.4 Å from the site lies 1.24 eV lower, in rev-vdW-DF2 on the structures' mesh, and such structures weren't sought for themselves.", "rev-vdW-DF2": -2.56, "RPBE": -2.76, "BEEF-vdW": -2.77, "r²SCAN+rVV10": -2.71}, {"member": "Co at 0.0 and 3.8 Å in CoSi₂(110)", "note": "At 0.0 Å the guest lies 2.2 Å off the site, beside or over the vacancy, rather than in it. The state at 1.9 Å isn't the lowest that was found. A structure with the guest over 2.4 Å from the site lies 3.40 eV lower, in rev-vdW-DF2 on the structures' mesh, and such structures weren't sought for themselves.", "rev-vdW-DF2": -4.1, "RPBE": -4.04, "BEEF-vdW": -4.24, "r²SCAN+rVV10": -4.44}, {"member": "Co at 0.0 and 4.0 Å in Co(0001)", "note": "At 0.0 Å the guest lies 1.7 Å off the site, beside or over the vacancy, rather than in it.", "rev-vdW-DF2": -3.8, "RPBE": -3.88, "BEEF-vdW": -3.91, "r²SCAN+rVV10": -4.22}, {"member": "Co at 0.2 and 4.1 Å in CoAl(110)", "note": "At 0.2 Å the guest lies 2.3 Å off the site, beside or over the vacancy, rather than in it. The state at 2.1 Å isn't the lowest that was found. A structure with one of the film's atoms moved by over 1.5 Å lies 2.31 eV lower, in rev-vdW-DF2 on the structures' mesh, and such structures weren't sought for themselves.", "rev-vdW-DF2": -6.77, "RPBE": -6.74, "BEEF-vdW": -6.88, "r²SCAN+rVV10": -7.72}, {"member": "Cu at 0.0 and 4.1 Å in Cu(111)", "note": "At 0.0 Å the guest lies 2.3 Å off the site, beside or over the vacancy, rather than in it.", "rev-vdW-DF2": -3.04, "RPBE": -3.15, "BEEF-vdW": -3.08, "r²SCAN+rVV10": -3.54}, {"member": "Ir at 0.0 and 4.6 Å in Ir(211)", "note": "At 0.0 Å the guest lies 2.3 Å off the site, beside or over the vacancy, rather than in it.", "rev-vdW-DF2": -6.1, "RPBE": -6.3, "BEEF-vdW": -6.18, "r²SCAN+rVV10": -6.73}, {"member": "Ir at 0.6 and 3.5 Å in IrSi(011)", "note": "At 0.6 Å the guest lies 2.2 Å off the site, beside or over the vacancy, rather than in it. The state at 0.6 Å isn't the lowest that was found. A structure with the guest over 2.4 Å from the site lies 0.31 eV lower, in rev-vdW-DF2 on the structures' mesh, and such structures weren't sought for themselves. The state at 3.5 Å has a whole plane of the film shifted sideways by 0.3 Å, so its energy may depend on the slab's size. The state at 3.5 Å isn't the lowest that was found. A structure with one of the film's atoms moved by over 1.5 Å lies 0.25 eV lower, in rev-vdW-DF2 on the structures' mesh, and such structures weren't sought for themselves.", "rev-vdW-DF2": -3.86, "RPBE": -3.89, "BEEF-vdW": -4.03, "r²SCAN+rVV10": -4.28}, {"member": "Mo at 0.0 and 4.0 Å in Mo(321)", "note": "At 0.0 Å the guest lies 2.0 Å off the site, beside or over the vacancy, rather than in it.", "rev-vdW-DF2": -5.73, "RPBE": -6.02, "BEEF-vdW": -6.01, "r²SCAN+rVV10": -6.44}, {"member": "Mo at 0.0 and 4.4 Å in Mo(110)", "note": "At 0.0 Å the guest lies 2.0 Å off the site, beside or over the vacancy, rather than in it.", "rev-vdW-DF2": -4.64, "RPBE": -4.92, "BEEF-vdW": -4.92, "r²SCAN+rVV10": -5.25}, {"member": "Mo at 0.0 and 5.2 Å in Mo(111)", "note": "At 0.0 Å the guest lies 1.8 Å off the site, beside or over the vacancy, rather than in it. The state at 0.0 Å isn't the lowest that was found. A structure with the guest over 2.4 Å from the site lies 0.57 eV lower, in rev-vdW-DF2 on the structures' mesh, and such structures weren't sought for themselves.", "rev-vdW-DF2": -5.38, "RPBE": -5.56, "BEEF-vdW": -5.62, "r²SCAN+rVV10": -5.98}, {"member": "Mo at 0.6 and 4.1 Å in Mo₃Si(110)", "note": "At 0.6 Å the guest lies 2.0 Å off the site, beside or over the vacancy, rather than in it. The state at 0.6 Å isn't the lowest that was found. A structure with the guest over 2.4 Å from the site lies 0.55 eV lower, in rev-vdW-DF2 on the structures' mesh, and such structures weren't sought for themselves. The state at 1.5 Å isn't the lowest that was found. A structure with the guest over 2.4 Å from the site lies 0.66 eV lower, in rev-vdW-DF2 on the structures' mesh, and such structures weren't sought for themselves. The state at 2.4 Å isn't the lowest that was found. A structure with one of the film's atoms moved by over 1.5 Å lies 1.83 eV lower, in rev-vdW-DF2 on the structures' mesh, and such structures weren't sought for themselves.", "rev-vdW-DF2": -3.55, "RPBE": -3.65, "BEEF-vdW": -3.69, "r²SCAN+rVV10": -3.86}, {"member": "Mo at 1.2 and 4.6 Å in hexagonal MoSi₂(10-11)", "note": "At 1.2 Å the guest lies 2.3 Å off the site, beside or over the vacancy, rather than in it. At 4.6 Å the guest lies 1.0 Å off the site, beside or over the vacancy, rather than in it. The state at 1.2 Å isn't the lowest that was found. A structure with the guest over 2.4 Å from the site lies 0.26 eV lower, in rev-vdW-DF2 on the structures' mesh, and such structures weren't sought for themselves. The state at 1.7 Å has one of the film's atoms 1.5 Å off its site, so its energy includes that rearrangement. The state at 1.7 Å isn't the lowest that was found. A structure with one of the film's atoms moved by over 1.5 Å lies 0.46 eV lower, in rev-vdW-DF2 on the structures' mesh, and such structures weren't sought for themselves. The state at 4.6 Å has one of the film's atoms 1.4 Å off its site, so its energy includes that rearrangement.", "rev-vdW-DF2": -4.7, "RPBE": -4.95, "BEEF-vdW": -5.1, "r²SCAN+rVV10": -5.14}, {"member": "N at 0.0 and 4.3 Å in TiN(100)", "note": "At 0.0 Å the guest lies 1.7 Å off the site, beside or over the vacancy, rather than in it. The state at 2.1 Å may be a magnet, as its test with spin gave no usable energy.", "rev-vdW-DF2": -6.9, "RPBE": -6.88, "BEEF-vdW": -6.87, "r²SCAN+rVV10": -7.2}, {"member": "N at 0.0 and 4.8 Å in ε-TaN(10-11)", "note": "At 0.0 Å the guest lies 1.8 Å off the site, beside or over the vacancy, rather than in it. The state at 0.8 Å isn't the lowest that was found. A structure with the guest over 2.4 Å from the site lies 0.21 eV lower, in rev-vdW-DF2 on the structures' mesh, and such structures weren't sought for themselves. The state at 2.4 Å isn't the lowest that was found. A structure with the guest over 2.4 Å from the site lies 7.33 eV lower, in rev-vdW-DF2 on the structures' mesh, and such structures weren't sought for themselves.", "rev-vdW-DF2": -7.78, "RPBE": -7.74, "BEEF-vdW": -7.86, "r²SCAN+rVV10": -8.17}, {"member": "Nb at 0.0 and 4.6 Å in Nb(110)", "note": "At 0.0 Å the guest lies 2.0 Å off the site, beside or over the vacancy, rather than in it. The state at 0.0 Å isn't the lowest that was found. A structure with the guest over 2.4 Å from the site lies 0.04 eV lower, in rev-vdW-DF2 on the structures' mesh, and such structures weren't sought for themselves.", "rev-vdW-DF2": -2.94, "RPBE": -3.34, "BEEF-vdW": -3.27, "r²SCAN+rVV10": -3.23}, {"member": "Nb at 0.7 and 4.1 Å in NbSi₂(10-12)", "note": "At 0.7 Å the guest lies 1.9 Å off the site, beside or over the vacancy, rather than in it. At 4.1 Å the guest lies 1.1 Å off the site, beside or over the vacancy, rather than in it. The state at 0.7 Å has one of the film's atoms 1.3 Å off its site, so its energy includes that rearrangement. The state at 3.3 Å has one of the film's atoms 1.4 Å off its site, so its energy includes that rearrangement. The state at 3.3 Å isn't the lowest that was found. A structure with one of the film's atoms moved by over 1.5 Å lies 2.05 eV lower, in rev-vdW-DF2 on the structures' mesh, and such structures weren't sought for themselves. The state at 4.1 Å has one of the film's atoms 1.3 Å off its site, so its energy includes that rearrangement.", "rev-vdW-DF2": -4.79, "RPBE": -5.06, "BEEF-vdW": -5.29, "r²SCAN+rVV10": -5.4}, {"member": "Ni at 0.0 and 4.0 Å in Ni(111)", "note": "At 0.0 Å the guest lies 1.9 Å off the site, beside or over the vacancy, rather than in it.", "rev-vdW-DF2": -3.39, "RPBE": -3.51, "BEEF-vdW": -3.51, "r²SCAN+rVV10": -3.86}, {"member": "Ni at 0.2 and 4.2 Å in NiAl(110)", "note": "At 0.2 Å the guest lies 2.2 Å off the site, beside or over the vacancy, rather than in it. The state at 2.1 Å isn't the lowest that was found. A structure with one of the film's atoms moved by over 1.5 Å lies 1.76 eV lower, in rev-vdW-DF2 on the structures' mesh, and such structures weren't sought for themselves.", "rev-vdW-DF2": -5.36, "RPBE": -5.37, "BEEF-vdW": -5.45, "r²SCAN+rVV10": -6.12}, {"member": "Pd at 0.0 and 4.5 Å in Pd(111)", "note": "At 0.0 Å the guest lies 1.3 Å off the site, beside or over the vacancy, rather than in it.", "rev-vdW-DF2": -2.04, "RPBE": -2.07, "BEEF-vdW": -1.96, "r²SCAN+rVV10": -2.34}, {"member": "Rh at 0.0 and 4.3 Å in Rh(111)", "note": "At 0.0 Å the guest lies 2.0 Å off the site, beside or over the vacancy, rather than in it. The state at 0.0 Å isn't the lowest that was found. A structure with the guest over 2.4 Å from the site lies 0.03 eV lower, in rev-vdW-DF2 on the structures' mesh, and such structures weren't sought for themselves.", "rev-vdW-DF2": -3.47, "RPBE": -3.61, "BEEF-vdW": -3.5, "r²SCAN+rVV10": -3.87}, {"member": "Rh at 0.0 and 4.5 Å in Rh(211)", "note": "At 0.0 Å the guest lies 2.2 Å off the site, beside or over the vacancy, rather than in it.", "rev-vdW-DF2": -4.74, "RPBE": -4.83, "BEEF-vdW": -4.67, "r²SCAN+rVV10": -5.22}, {"member": "Rh at 0.5 and 3.3 Å in MnP-type RhSi(011)", "note": "At 0.5 Å the guest lies 2.2 Å off the site, beside or over the vacancy, rather than in it. The state at 0.5 Å isn't the lowest that was found. A structure with the guest over 2.4 Å from the site lies 0.26 eV lower, in rev-vdW-DF2 on the structures' mesh, and such structures weren't sought for themselves. The state at 3.3 Å has a whole plane of the film shifted sideways by 0.3 Å, so its energy may depend on the slab's size. The state at 3.3 Å isn't the lowest that was found. A structure with one of the film's atoms moved by over 1.5 Å lies 0.32 eV lower, in rev-vdW-DF2 on the structures' mesh, and such structures weren't sought for themselves.", "rev-vdW-DF2": -3.85, "RPBE": -3.82, "BEEF-vdW": -3.9, "r²SCAN+rVV10": -4.21}, {"member": "Ru at 0.0 and 3.9 Å in Ru(10-15)", "note": "At 0.0 Å the guest lies 2.2 Å off the site, beside or over the vacancy, rather than in it. The state at 2.3 Å isn't the lowest that was found. A structure with the guest over 2.4 Å from the site lies 3.73 eV lower, in rev-vdW-DF2 on the structures' mesh, and such structures weren't sought for themselves.", "rev-vdW-DF2": -5.68, "RPBE": -5.81, "BEEF-vdW": -5.74, "r²SCAN+rVV10": -6.18}, {"member": "Ru at 0.0 and 4.2 Å in Ru(0001)", "note": "At 0.0 Å the guest lies 2.1 Å off the site, beside or over the vacancy, rather than in it.", "rev-vdW-DF2": -4.73, "RPBE": -4.89, "BEEF-vdW": -4.82, "r²SCAN+rVV10": -5.2}, {"member": "Ru at 0.0 and 4.4 Å in Ru(10-11)", "note": "At 0.0 Å the guest lies 2.0 Å off the site, beside or over the vacancy, rather than in it. The state at 2.3 Å isn't the lowest that was found. A structure with the guest over 2.4 Å from the site lies 3.45 eV lower, in rev-vdW-DF2 on the structures' mesh, and such structures weren't sought for themselves.", "rev-vdW-DF2": -5.24, "RPBE": -5.39, "BEEF-vdW": -5.29, "r²SCAN+rVV10": -5.78}, {"member": "Ru at 0.0 and 4.6 Å in Ru(10-10)", "note": "At 0.0 Å the guest lies 2.0 Å off the site, beside or over the vacancy, rather than in it. The state at 0.0 Å isn't the lowest that was found. A structure with the guest over 2.4 Å from the site lies 0.10 eV lower, in rev-vdW-DF2 on the structures' mesh, and such structures weren't sought for themselves.", "rev-vdW-DF2": -5.13, "RPBE": -5.22, "BEEF-vdW": -5.19, "r²SCAN+rVV10": -5.58}, {"member": "Ru at 1.3 and 4.3 Å in RuAl(100)", "note": "The state at 1.3 Å isn't the lowest that was found. A structure with the guest over 2.4 Å from the site lies 4.53 eV lower, in rev-vdW-DF2 on the structures' mesh, and such structures weren't sought for themselves.", "rev-vdW-DF2": 0.53, "RPBE": 0.62, "BEEF-vdW": 0.63, "r²SCAN+rVV10": 0.78}, {"member": "Sc at 0.2 and 4.9 Å in Al₃Sc(111)", "note": "At 0.2 Å the guest lies 2.4 Å off the site, beside or over the vacancy, rather than in it. At 4.9 Å the guest lies 0.9 Å off the site, beside or over the vacancy, rather than in it.", "rev-vdW-DF2": -3.78, "RPBE": -3.93, "BEEF-vdW": -4.14, "r²SCAN+rVV10": -4.37}, {"member": "Si at 0.0 and 3.2 Å in Mo₃Si(110)", "note": "At 0.0 Å the guest lies 1.6 Å off the site, beside or over the vacancy, rather than in it.", "rev-vdW-DF2": -4.84, "RPBE": -5.14, "BEEF-vdW": -5.16, "r²SCAN+rVV10": -5.36}, {"member": "Si at 0.0 and 3.8 Å in CoSi₂(110)", "note": "At 0.0 Å the guest lies 1.3 Å off the site, beside or over the vacancy, rather than in it. The state at 1.9 Å isn't the lowest that was found. A structure with the guest over 2.4 Å from the site lies 2.21 eV lower, in rev-vdW-DF2 on the structures' mesh, and such structures weren't sought for themselves.", "rev-vdW-DF2": -3.23, "RPBE": -3.43, "BEEF-vdW": -3.51, "r²SCAN+rVV10": -3.7}, {"member": "Si at 0.0 and 4.1 Å in NbSi₂(10-12)", "note": "At 0.0 Å the guest lies 1.8 Å off the site, beside or over the vacancy, rather than in it.", "rev-vdW-DF2": -3.83, "RPBE": -4.2, "BEEF-vdW": -4.24, "r²SCAN+rVV10": -4.22}, {"member": "Si at 0.0 and 4.2 Å in CsCl-type RuSi(110)", "note": "At 0.0 Å the guest lies 2.0 Å off the site, beside or over the vacancy, rather than in it.", "rev-vdW-DF2": -4.45, "RPBE": -4.89, "BEEF-vdW": -4.93, "r²SCAN+rVV10": -5.31}, {"member": "Si at 0.0 and 4.2 Å in MnP-type RhSi(011)", "note": "The state at 1.4 Å isn't the lowest that was found. A structure with the guest over 2.4 Å from the site lies 1.35 eV lower, in rev-vdW-DF2 on the structures' mesh, and such structures weren't sought for themselves. The state at 4.2 Å has a whole plane of the film shifted sideways by 0.3 Å, so its energy may depend on the slab's size.", "rev-vdW-DF2": -2.88, "RPBE": -2.99, "BEEF-vdW": -3.07, "r²SCAN+rVV10": -3.14}, {"member": "Si at 0.0 and 4.2 Å in TaSi₂(10-12)", "note": "At 0.0 Å the guest lies 1.7 Å off the site, beside or over the vacancy, rather than in it.", "rev-vdW-DF2": -4.23, "RPBE": -4.58, "BEEF-vdW": -4.63, "r²SCAN+rVV10": -4.65}, {"member": "Si at 0.0 and 4.4 Å in C54-TiSi₂(111)", "note": "At 0.0 Å the guest lies 1.1 Å off the site, beside or over the vacancy, rather than in it.", "rev-vdW-DF2": -3.43, "RPBE": -3.69, "BEEF-vdW": -3.79, "r²SCAN+rVV10": -3.75}, {"member": "Si at 0.0 and 4.4 Å in CoSi(100)", "note": "At 0.0 Å the guest lies 1.5 Å off the site, beside or over the vacancy, rather than in it. The clean slab may be a magnet, as its test with spin gave no usable energy.", "rev-vdW-DF2": -5.01, "RPBE": -5.19, "BEEF-vdW": -5.3, "r²SCAN+rVV10": -5.75}, {"member": "Si at 0.0 and 4.4 Å in tetragonal MoSi₂(112)", "note": "At 0.0 Å the guest lies 1.6 Å off the site, beside or over the vacancy, rather than in it. The state at 0.0 Å isn't the lowest that was found. A structure with the guest over 2.4 Å from the site lies 0.07 eV lower, in rev-vdW-DF2 on the structures' mesh, and such structures weren't sought for themselves.", "rev-vdW-DF2": -4.01, "RPBE": -4.3, "BEEF-vdW": -4.39, "r²SCAN+rVV10": -4.44}, {"member": "Si at 0.0 and 4.4 Å in tetragonal WSi₂(112)", "note": "At 0.0 Å the guest lies 1.6 Å off the site, beside or over the vacancy, rather than in it. The state at 2.5 Å isn't the lowest that was found. A structure with one of the film's atoms moved by over 1.5 Å lies 0.05 eV lower, in rev-vdW-DF2 on the structures' mesh, and such structures weren't sought for themselves.", "rev-vdW-DF2": -4.59, "RPBE": -4.9, "BEEF-vdW": -5.01, "r²SCAN+rVV10": -5.07}, {"member": "Si at 0.0 and 4.5 Å in IrSi(011)", "note": "At 0.0 Å the guest lies 1.9 Å off the site, beside or over the vacancy, rather than in it. The state at 1.5 Å isn't the lowest that was found. A structure with the guest over 2.4 Å from the site lies 1.43 eV lower, in rev-vdW-DF2 on the structures' mesh, and such structures weren't sought for themselves. The state at 2.7 Å has a whole plane of the film shifted sideways by 0.3 Å, so its energy may depend on the slab's size. The state at 4.5 Å has a whole plane of the film shifted sideways by 0.4 Å, so its energy may depend on the slab's size.", "rev-vdW-DF2": -2.88, "RPBE": -3.09, "BEEF-vdW": -3.24, "r²SCAN+rVV10": -3.23}, {"member": "Si at 0.0 and 4.5 Å in hexagonal MoSi₂(10-11)", "note": "At 0.0 Å the guest lies 2.2 Å off the site, beside or over the vacancy, rather than in it. The state at 2.7 Å isn't the lowest that was found. A structure with one of the film's atoms moved by over 1.5 Å lies 0.96 eV lower, in rev-vdW-DF2 on the structures' mesh, and such structures weren't sought for themselves.", "rev-vdW-DF2": -4.55, "RPBE": -4.98, "BEEF-vdW": -5.03, "r²SCAN+rVV10": -5.1}, {"member": "Si at 0.0 and 4.5 Å in tetragonal MoSi₂(110)", "note": "At 0.0 Å the guest lies 2.1 Å off the site, beside or over the vacancy, rather than in it.", "rev-vdW-DF2": -4.45, "RPBE": -4.87, "BEEF-vdW": -4.98, "r²SCAN+rVV10": -5.11}, {"member": "Si at 0.0 and 4.6 Å in C54-TiSi₂(131)", "note": "At 0.0 Å the guest lies 2.3 Å off the site, beside or over the vacancy, rather than in it. The state at 0.5 Å isn't the lowest that was found. A structure with the guest over 2.4 Å from the site lies 0.64 eV lower, in rev-vdW-DF2 on the structures' mesh, and such structures weren't sought for themselves.", "rev-vdW-DF2": -3.36, "RPBE": -3.75, "BEEF-vdW": -3.83, "r²SCAN+rVV10": -3.76}, {"member": "Si at 0.0 and 4.6 Å in NiSi₂(111)", "note": "At 0.0 Å the guest lies 1.2 Å off the site, beside or over the vacancy, rather than in it. The state at 0.0 Å isn't the lowest that was found. A structure with the guest over 2.4 Å from the site lies 0.22 eV lower, in rev-vdW-DF2 on the structures' mesh, and such structures weren't sought for themselves. The state at 1.4 Å isn't the lowest that was found. A structure with the guest over 2.4 Å from the site lies 2.77 eV lower, in rev-vdW-DF2 on the structures' mesh, and such structures weren't sought for themselves.", "rev-vdW-DF2": -3.27, "RPBE": -3.43, "BEEF-vdW": -3.53, "r²SCAN+rVV10": -3.95}, {"member": "Si at 0.0 and 4.9 Å in NiSi(111)", "note": "The state at 0.0 Å isn't the lowest that was found. A structure with the guest over 2.4 Å from the site lies 0.06 eV lower, in rev-vdW-DF2 on the structures' mesh, and such structures weren't sought for themselves.", "rev-vdW-DF2": -3.16, "RPBE": -3.27, "BEEF-vdW": -3.33, "r²SCAN+rVV10": -3.49}, {"member": "Si at 0.0 and 5.0 Å in NiSi(010)", "note": "At 0.0 Å the guest lies 1.8 Å off the site, beside or over the vacancy, rather than in it.", "rev-vdW-DF2": -3.94, "RPBE": -4.29, "BEEF-vdW": -4.28, "r²SCAN+rVV10": -4.44}, {"member": "Si at 0.0 and 5.0 Å in TiSi(210)", "note": "At 0.0 Å the guest lies 1.4 Å off the site, beside or over the vacancy, rather than in it.", "rev-vdW-DF2": -3.47, "RPBE": -3.74, "BEEF-vdW": -3.88, "r²SCAN+rVV10": -3.83}, {"member": "Si at 0.0 and 5.1 Å in PtSi(011)", "note": "At 0.0 Å the guest lies 2.1 Å off the site, beside or over the vacancy, rather than in it. The state at 0.0 Å isn't the lowest that was found. A structure with the guest over 2.4 Å from the site lies 0.57 eV lower, in rev-vdW-DF2 on the structures' mesh, and such structures weren't sought for themselves.", "rev-vdW-DF2": -3.59, "RPBE": -3.75, "BEEF-vdW": -3.7, "r²SCAN+rVV10": -4.02}, {"member": "Si at 0.0 and 5.4 Å in C49-TiSi₂(021)", "note": "At 0.0 Å the guest lies 1.8 Å off the site, beside or over the vacancy, rather than in it.", "rev-vdW-DF2": -4.4, "RPBE": -4.69, "BEEF-vdW": -4.77, "r²SCAN+rVV10": -4.86}, {"member": "Si at 0.0 and 5.6 Å in ZrSi₂(021)", "note": "At 0.0 Å the guest lies 1.9 Å off the site, beside or over the vacancy, rather than in it.", "rev-vdW-DF2": -4.21, "RPBE": -4.47, "BEEF-vdW": -4.52, "r²SCAN+rVV10": -4.6}, {"member": "Si at 0.0 and 6.1 Å in CoSi₂(111)", "note": "At 0.0 Å the guest lies 0.8 Å off the site, beside or over the vacancy, rather than in it. The state at 1.5 Å isn't the lowest that was found. A structure with the guest over 2.4 Å from the site lies 2.11 eV lower, in rev-vdW-DF2 on the structures' mesh, and such structures weren't sought for themselves.", "rev-vdW-DF2": -3.31, "RPBE": -3.49, "BEEF-vdW": -3.6, "r²SCAN+rVV10": -3.93}, {"member": "Si at 0.4 and 5.4 Å in ScSi(010)", "note": "At 0.4 Å the guest lies 1.8 Å off the site, beside or over the vacancy, rather than in it.", "rev-vdW-DF2": -2.71, "RPBE": -2.98, "BEEF-vdW": -3.02, "r²SCAN+rVV10": -2.95}, {"member": "Ta at 0.0 and 4.6 Å in Ta(110)", "note": "At 0.0 Å the guest lies 2.1 Å off the site, beside or over the vacancy, rather than in it.", "rev-vdW-DF2": -3.57, "RPBE": -3.91, "BEEF-vdW": -3.92, "r²SCAN+rVV10": -3.99}, {"member": "Ti at 0.0 and 4.5 Å in Ti(0001)", "note": "At 0.0 Å the guest lies 2.3 Å off the site, beside or over the vacancy, rather than in it. The clean slab is 0.02 eV lower with spin in rev-vdW-DF2, with a moment of 5.1 μB. Every method's energy includes that gain, and the structure wasn't relaxed with it. The state at 0.0 Å isn't the lowest that was found. A structure with the guest over 2.4 Å from the site lies 0.18 eV lower, in rev-vdW-DF2 on the structures' mesh, and such structures weren't sought for themselves.", "rev-vdW-DF2": -2.71, "RPBE": -3.14, "BEEF-vdW": -3.1, "r²SCAN+rVV10": -3.24}, {"member": "Ti at 0.0 and 4.6 Å in C54-TiSi₂(131)", "note": "At 0.0 Å the guest lies 2.1 Å off the site, beside or over the vacancy, rather than in it. At 4.6 Å the guest lies 1.0 Å off the site, beside or over the vacancy, rather than in it. The state at 0.0 Å isn't the lowest that was found. A structure with the guest over 2.4 Å from the site lies 0.71 eV lower, in rev-vdW-DF2 on the structures' mesh, and such structures weren't sought for themselves. The state at 2.8 Å has one of the film's atoms 1.2 Å off its site, so its energy includes that rearrangement. The state at 2.8 Å isn't the lowest that was found. A structure with one of the film's atoms moved by over 1.5 Å lies 2.87 eV lower, in rev-vdW-DF2 on the structures' mesh, and such structures weren't sought for themselves. The state at 4.6 Å has one of the film's atoms 1.3 Å off its site, so its energy includes that rearrangement. The state at 4.6 Å isn't the lowest that was found. A structure with one of the film's atoms moved by over 1.5 Å lies 0.34 eV lower, in rev-vdW-DF2 on the structures' mesh, and such structures weren't sought for themselves.", "rev-vdW-DF2": -5.07, "RPBE": -5.12, "BEEF-vdW": -5.36, "r²SCAN+rVV10": -5.35}, {"member": "W at 0.0 and 4.4 Å in W(110)", "note": "At 0.0 Å the guest lies 2.1 Å off the site, beside or over the vacancy, rather than in it.", "rev-vdW-DF2": -5.62, "RPBE": -5.91, "BEEF-vdW": -5.98, "r²SCAN+rVV10": -6.37}], "agreement": {"margin": 0.05, "all methods": {"on_each_member's_sign": {"agree": 64, "disagree": 0}, "on_each_pair's_order": {"agree": 1841, "disagree": 87, "too_close_to_tell": 88}}, "RPBE against rev-vdW-DF2": {"on_each_member's_sign": {"agree": 64, "disagree": 0}, "on_each_pair's_order": {"agree": 1907, "disagree": 25, "too_close_to_tell": 84}, "mean_difference": -0.205, "mean_absolute_difference_as_percent_of_the_mean_size": 5.2, "mean_absolute_difference_in_changes_between_members_as_percent_of_their_mean_size": 11.0}, "BEEF-vdW against rev-vdW-DF2": {"on_each_member's_sign": {"agree": 64, "disagree": 0}, "on_each_pair's_order": {"agree": 1894, "disagree": 39, "too_close_to_tell": 83}, "mean_difference": -0.253, "mean_absolute_difference_as_percent_of_the_mean_size": 6.4, "mean_absolute_difference_in_changes_between_members_as_percent_of_their_mean_size": 12.7}, "r²SCAN+rVV10 against rev-vdW-DF2": {"on_each_member's_sign": {"agree": 64, "disagree": 0}, "on_each_pair's_order": {"agree": 1893, "disagree": 41, "too_close_to_tell": 82}, "mean_difference": -0.484, "mean_absolute_difference_as_percent_of_the_mean_size": 12.0, "mean_absolute_difference_in_changes_between_members_as_percent_of_their_mean_size": 15.7}}}]}